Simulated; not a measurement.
{"step": "Ti(CH3CH(CH3)O)2* → Ti(CH3CH(CH3)O)* + CH3CH(CH3)O*", "face": "Al₃Ti(110)", "about": "Part of a network of reactions for the thermal atomic layer deposition of Al3Ti on itself. The slab was cut from the crystal at rev-vdW-DF2's lattice (a = 3.833, c = 8.610 Å), and is 8.1 Å thick, with its lowest 57% of atoms held and Al outermost. In rev-vdW-DF2 it had the lowest surface energy of 23 endings of 9 low-index faces that aren't polar, each in its smallest cell, at chemical potentials midway between those of the film's equilibria with its two neighbouring solids. In rev-vdW-DF2's tests of this slab with Cl, CO and an adatom, a finer k-mesh than the energies' moved an energy of adsorption by up to 0.03 eV (1.9%), a wider cell (where the site was the same) by 0.007 eV (0.5%), and more held layers by 0.07 eV (4.5%), where the percentages are of those energies' mean size.", "method": "Plane-wave PAW DFT in our DFT code. rev-vdW-DF2 made the structures and vibrations, from starts that learned potentials proposed, and r²SCAN+rVV10, optB88-vdW and RPBE are single points on those structures. optB88-vdW is close kin to rev-vdW-DF2, so their agreement shows little, and RPBE has no dispersion, so it binds large fragments too weakly. A star marks what is adsorbed. Each fragment is alone in its cell on a clean face, where a film that grows is crowded and rough. Energies are electronic, with no zero-point energy unless they say so. The slab is Al66Ti18, with its lowest 48 atoms held, in a cell of 1.40 nm² by 27.5 Å, with a dipole correction. Its k-mesh is 2×2 shifted for structures and 3×3 shifted for energies, which are extrapolated from a Gaussian smearing of 0.2 eV. Each energy had a search for lower electronic states. rev-vdW-DF2's also tested for a magnet, and the other methods have spin only where it found one. Wavenumbers are with the slab held still, so by the reduced mass the stretch of a bond to one of its atoms is too low, by up to about half where that atom is much the lighter. Reactants and products are each at their lowest found, and apart, from runs that aren't among those timed here. Atoms count as bonded within 1.22 times the sum of their covalent radii plus 0.1 Å, and hollows of different stacking aren't told apart.", "search": "The learned potential PET-MAD began 18 scans and 40 guesses with the bonds half made, and refined the lowest, which it also tried at 24 other places. Another learned potential climbed from 32 copies of the lowest tops. DFT tried 4 of the lowest paths, and a lower one may exist. Moves between sites and conformers are taken to be faster than the step. One calculator jumped between all these structures, which is the likely cause of any warning on its trajectory's energy.", "known_errors": ["Against 15 barriers of small molecules on Ru, Rh, Ir and NiAl, derived from measurements (three are those of functionals that match molecular beams, one of them RPBE), the mean absolute error was 0.41 eV (46% of the mean size) in rev-vdW-DF2, 0.50 (55%) in r²SCAN+rVV10, 0.35 (39%) in optB88-vdW and 0.16 (18%) in RPBE. On average rev-vdW-DF2 put the 7 from the gas 0.56 eV (77%) too low, the 5 splittings on the surface 0.29 eV (31%) too low and the 3 recombinations 0.28 eV (22%) too high. In rev-vdW-DF2, 29 differences between them of over 0.2 eV (0.87 on average) were 58% off, and 86% had the right sign. So rev-vdW-DF2 missed our pass mark (0.2 eV and 25%, with differences under 50% off and 85% right in sign). RPBE met it. Trends between faces are barely tested. No measured case had a halogen, a precursor or a large ligand, or was on Mo or a silicide.", "In all 26 whole reactions that were checked against tabulated enthalpies (of metal halides, carbonyls and RuO₄), all four methods put the way from the gaseous precursor to the film too far uphill, by a mean 1.6 to 1.9 eV a molecule (47% to 57% of the mean size). Their spread doesn't show this error, and how it's shared among the steps is unknown.", "A random 162 steps were searched again on PET-MAD alone, about three times as hard and from another seed. In rev-vdW-DF2 its top was over 0.1 eV lower (about 14% of a typical barrier) in 24, and that much higher in 11. Only 10 of the lower ones were converged saddles that lead to the products, and those were at most 0.5 eV lower.", "As a test of the program alone, VASP made r²SCAN+rVV10 single points on the same structures for 1099 steps of smaller fragments without spin. Its barriers differed from our DFT code's by a mean 0.004 eV (0.6% of their mean size), and by at most 0.03."], "outcome": "The top is a saddle that was converged on DFT's forces, with a negative curvature along its mode. DFT relaxations from its two sides gave the structures before and after it. Those could stop at 0.05 eV/Å, so either may be a shelf and no true minimum.", "top_above_the_reactants_eV": {"rev-vdW-DF2": 1.13, "r²SCAN+rVV10": 1.2, "optB88-vdW": 1.14, "RPBE": 1.01, "range": "0.19 eV, 17% of their mean size (0.07 eV without RPBE)"}, "reaction_energy_eV": {"rev-vdW-DF2": 0.76, "r²SCAN+rVV10": 0.72, "optB88-vdW": 0.8, "RPBE": 0.4, "range": "0.40 eV, 60% of their mean size (0.08 eV without RPBE)", "signs": "agree"}, "rates": {"about": "By transition-state theory, at kT/h over the highest in free energy of the top and the two sides, with no tunnelling, diffusion or count of equivalent paths. Where two fragments meet, a constant is per site, and is to be multiplied by both coverages. The adsorbate's atoms vibrate harmonically on a rigid slab, with imaginary modes and those under 50 cm⁻¹ raised to that, which understates the entropy of what is loosely bound.", "°C": [200, 300, 400], "forward": {"rev-vdW-DF2_zero_point_change_to_the_top_eV": -0.02, "rev-vdW-DF2_prefactor_over_the_top_at_300_°C_per_s": "5.8e+12", "log10_rate_constant_per_s": {"rev-vdW-DF2": [0.9, 3.0, 4.4], "r²SCAN+rVV10": [0.2, 2.4, 4.0], "optB88-vdW": [0.8, 2.9, 4.4], "RPBE": [2.2, 4.0, 5.4], "range": [2.0, 1.6, 1.4], "range_without_RPBE": [0.7, 0.6, 0.4]}}, "backward": {"rev-vdW-DF2_zero_point_change_to_the_top_eV": -0.03, "rev-vdW-DF2_prefactor_over_the_top_at_300_°C_per_s": "2.4e+12", "log10_rate_constant_per_s": {"rev-vdW-DF2": [8.7, 9.3, 9.8], "r²SCAN+rVV10": [7.5, 8.4, 9.0], "optB88-vdW": [9.0, 9.6, 10.0], "RPBE": [6.1, 7.2, 8.0], "range": [2.9, 2.4, 2.0], "range_without_RPBE": [1.5, 1.2, 1.0]}}}, "in_rev-vdW-DF2": {"apart": {"Ti(CH3CH(CH3)O)2*": "Ti to 4 Al and 1 Ti; O to 1 Al (×2)", "Ti(CH3CH(CH3)O)*": "Ti to 5 Al", "CH3CH(CH3)O*": "O to 2 Al"}, "along_the_path": {"before": {"eV_against_the_top_on_the_structures_mesh": -0.98, "parting_Ti1–O12_Å": 1.96, "bonded": "Ti to 4 Al and 1 Ti; O to 1 Al"}, "top": {"eV_against_the_top_on_the_structures_mesh": 0.0, "parting_Ti1–O12_Å": 3.01, "bonded": "Ti to 4 Al and 1 Ti; O to 2 Al"}, "after": {"eV_against_the_top_on_the_structures_mesh": -0.1, "parting_Ti1–O12_Å": 3.83, "bonded": "Ti to 4 Al and 1 Ti; O to 2 Al"}}, "at_the_top": {"bonds_to_the_slab_Å": {"Ti1–Ti(s)": [2.61], "Ti1–Al(s)": [2.74, 2.81, 2.97, 3.01], "O12–Al(s)": [1.94, 1.99]}, "own_bonds_Å": {"C2–C6": 1.52, "C6–C8": 1.52, "C6–O12": 1.47, "C13–C17": 1.52, "C17–C19": 1.52, "Ti1–O23": 1.8, "C17–O23": 1.42}, "bader_charge_e": -0.5, "bader_charges_e": {"Ti1": 1.06, "C2": 0.02, "C6": 0.42, "C8": 0.01, "O12": -1.44, "C13": 0.03, "C17": 0.51, "C19": 0.02, "O23": -1.12}, "work_function_eV": {"clean": 4.3, "with_it": 3.64}, "d_band_centre_of_the_bonded_atoms_when_clean_eV": 1.23, "moment_of_the_cell_μB": 1.07, "largest_move_of_a_slab_atom_Å": 0.17, "wavenumbers_cm-1": "60i 46 53 61 66 73 80 90 124 134 166 180 185 205 225 234 267 276 304 389 428 432 472 505 584 779 846 892 901 905 915 921 981 1075 1098 1117 1130 1146 1149 1307 1308 1311 1329 1343 1353 1360 1368 1421 1425 1428 1429 1437 1440 1445 1452 2843 2878 2922 2930 2934 2940 2985 2994 3002 3004 3006 3009 3011 3014", "structure_Å": "Ti1 0.00 0.00 1.24; C2 3.45 -2.16 3.53; H3 3.59 -2.76 4.44; H4 3.14 -1.14 3.82; H5 4.42 -2.09 3.01; C6 2.40 -2.80 2.64; H7 2.74 -3.80 2.31; C8 1.04 -2.93 3.31; H9 0.66 -1.94 3.62; H10 1.13 -3.55 4.21; H11 0.31 -3.40 2.64; O12 2.27 -1.97 1.43; C13 -2.74 1.31 3.93; H14 -2.57 2.20 3.30; H15 -3.77 1.36 4.32; H16 -2.03 1.33 4.77; C17 -2.55 0.04 3.11; H18 -3.27 0.04 2.26; C19 -2.76 -1.24 3.92; H20 -2.07 -1.27 4.77; H21 -3.79 -1.27 4.31; H22 -2.60 -2.13 3.30; O23 -1.24 0.03 2.55; Ti(s) -0.38 -0.04 -1.34; Al(s) -1.70 -2.16 0.01; Al(s) 1.07 2.24 0.09; Al(s) 1.02 -2.30 -0.02; Al(s) -1.68 2.11 0.00; Al(s) 3.72 -2.08 0.08"}}, "doubts": ["Some of these results are doubtful; see the notes after them."], "notes_on_the_results": {"doubts": ["Ti(CH3CH(CH3)O)2* has a moment in r²SCAN+rVV10 that differs from rev-vdW-DF2's by over 2 μB, so that energy may include the slab's own magnetism.", "The top had the program's warning on its electronic state: unconfirmed state."]}, "run_times": ["a search for a fragment's poses with the learned potential PET-MAD (107 atoms): 957 s on 16 vCPUs (AMD EPYC).", "a search for a step's saddles with the learned potential PET-MAD (107 atoms): 1,758 s on 16 vCPUs (AMD EPYC).", "rev-vdW-DF2 search for a saddle and its ends in our DFT code, with the learned potential PET-MAD choosing the steps, 2 runs (107 atoms): 1,307 to 1,589 s each on 16 vCPUs (AMD EPYC, Intel Xeon).", "rev-vdW-DF2 relaxation of a slab in our DFT code (84 atoms): 22 s on 16 vCPUs (AMD EPYC).", "rev-vdW-DF2 single point on a slab in our DFT code, with a search for lower electronic states, 2 runs (84 atoms): 15 to 220 s each on 16 vCPUs (AMD EPYC).", "r²SCAN+rVV10 single point on a slab in our DFT code, with a search for lower electronic states (84 atoms): 85 s on 16 vCPUs (AMD EPYC).", "optB88-vdW single point on a slab in our DFT code, with a search for lower electronic states (84 atoms): 29 s on 16 vCPUs (AMD EPYC).", "RPBE single point on a slab in our DFT code, with a search for lower electronic states (84 atoms): 21 s on 16 vCPUs (AMD EPYC).", "searches for saddles and their ends with a learned potential, and not DFT (107 atoms): 31 s on one shared H100.", "rev-vdW-DF2 single point on a slab in our DFT code, with a search for lower electronic states (107 atoms): 362 s on 32 vCPUs (Intel Xeon).", "r²SCAN+rVV10 single point on a slab in our DFT code, with a search for lower electronic states (107 atoms): 1,745 s on 32 vCPUs (Intel Xeon).", "optB88-vdW single point on a slab in our DFT code, with a search for lower electronic states (107 atoms): 137 s on 32 vCPUs (Intel Xeon).", "RPBE single point on a slab in our DFT code, with a search for lower electronic states (107 atoms): 249 s on 32 vCPUs (Intel Xeon).", "rev-vdW-DF2 force constants of an adsorbate by finite differences in our DFT code, 4 runs (107 atoms): 633 to 3,028 s each on 16 vCPUs (AMD EPYC, Intel Xeon)."]}